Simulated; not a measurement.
{"formula": "Fe5Co3", "space_group": "P2/m", "property": "Bader charges", "method": {"name": "r²SCAN, with Bader's analysis of the density", "program": "our DFT code", "known_error": "In our tests on over 100 crystals, our DFT code's and VASP's mean charges of an element differed by 0.01 e in the median, and by about 0.3 e at most, in perchlorates, where our DFT code's match a calculation with all the electrons."}, "notes": ["Sites are numbered by element in the order of the structure's list, and are given only where an element's atoms differ by 0.05 e or more.", "A Bader charge is not an oxidation state: in a salt it's usually smaller, and in an alloy it also counts how the atoms share the space.", "Our own script averages the atoms' charges, and gives any maximum of the density on a bond between two like atoms of a non-metal or metalloid to those atoms.", "Electrons between the atoms, as in an electride, count as an atom's unless the density has a maximum there.", "The remaining notes are on the crystal's structure and ground state.", "r²SCAN puts the magnetic metals Cr, Fe and Co too low in energy beside many of their compounds, so one that has been made can seem unstable, most of all where that element is among its competing phases.", "r²SCAN can give a metal moments that are too large, or that the real one lacks, and can choose the wrong order."], "values": {"mean_charges_e": {"Fe": 0.14, "Co": -0.24}, "charges_of_unlike_sites_e": {"Fe1": 0.2, "Fe2": 0.09, "Fe3": 0.16}, "mean_basin_volumes_Å3": {"Fe": 11.2, "Co": 11.8}}, "structure": {"cell": {"a": 4.728, "b": 4.014, "c": 4.91, "beta": 100.33}, "sites": [["Fe", "1a", 0, 0, 0], ["Fe", "2m", 0.4924, 0, 0.7486], ["Fe", "2n", 0.245, 0.5, 0.3751], ["Co", "1c", 0, 0, 0.5], ["Co", "2n", 0.2502, 0.5, 0.8759]], "relaxed_in": "r²SCAN", "starting_structure": "a calculated one from the Alexandria database"}, "ground_state": {"method": "r²SCAN", "program": "our DFT code", "energy_above_hull_meV_per_atom": 19, "magnetic_order": "ferromagnetic"}, "notes_on_the_results": {"notes": ["The remaining notes are on the crystal's structure and ground state.", "The crystal lies 19 meV per atom above another structure of this formula, one from the Materials Project in space group Im-3m."]}, "run_times": {"this_property": ["Our DFT code, r²SCAN single point with Bader charges (8 atoms, 924 k-points, spin-polarised): 63 s on 16 vCPUs (Intel Xeon)."]}}